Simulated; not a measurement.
{"formula": "Ce2Ir3Cu", "space_group": "R-3m", "property": "electric field gradients and quadrupole couplings", "method": {"name": "r²SCAN", "program": "dft", "known_error": "These runs use's own PAW data, which differ from the ground state's."}, "notes": ["The gradients are for atoms at rest. Vzz is the tensor's principal value of largest size. A coupling is the size of eQVzz/h, for the isotope's tabulated quadrupole moment Q (Stone, IAEA, INDC(NDS)-0833, 2021).", "Spin–orbit coupling is left out, which can move the gradients at and beside Ce and Ir. In our tests it moved some heavy elements' by next to nothing, and Bi's in Bi₂Se₃ by over half.", "The remaining notes are on the crystal's structure and ground state.", "r²SCAN leaves the 4f electron of trivalent Ce at the Fermi level, which can make an insulator a metal. A partly filled 4f shell has several states in r²SCAN, and a calculation can end in one that is up to 0.1 eV per atom above the lowest."], "caution": "Some of these results are doubtful; see the notes after them.", "structure": {"cell": {"a": 5.485, "c": 12.139}, "sites": [["Ce", "6c", 0, 0, 0.3761], ["Ir", "9d", 0.5, 0, 0.5], ["Cu", "3a", 0, 0, 0]], "relaxed_in": "r²SCAN", "starting_structure": "a calculated one from the Alexandria database"}, "values": {"sites": {"Ce": {"Vzz_1e21_V_per_m2": null}, "Ir": {"Vzz_1e21_V_per_m2": 28.4, "asymmetry": 0.75, "Vzz_axis": "at 52° to its shortest bond (to Cu)", "isotope": "191Ir", "quadrupole_coupling_size_MHz": 560, "highest_NQR_line_MHz": 306}, "Cu": {"Vzz_1e21_V_per_m2": -3.61, "asymmetry": 0.0, "isotope": "63Cu", "quadrupole_coupling_size_MHz": 19.2, "highest_NQR_line_MHz": 9.6}}}, "ground_state": {"method": "r²SCAN", "program": "dft", "energy_above_hull_meV_per_atom": 13, "magnetic_order": "none"}, "notes_on_the_results": {"notes": ["In 10²¹ V/m², Vzz comes out as +6.42 (asymmetry 0.00) at Ce. That isn't given as a value, since the f shell may be partly filled, and this calculation can't be relied on for which of its orbitals are filled.", "By Löwdin's projections in the DFT code, Ir's d orbitals hold 7.97 electrons, and dxy + dx²−y² − (dxz + dyz)/2 − dz² is −0.12, with z along the axis of Vzz. These counts move charge from anions to cations, so they compare only between sites with like neighbours, and to about 0.03 electron. A positive imbalance makes Vzz more positive, but uneven p orbitals, which aren't counted, often outweigh it.", "The gradient at Ir is less sure than the known error says.", "At Cu, a coarser mesh of k-points may change the gradient by up to a quarter, or by 0.04 × 10²¹ V/m² where it is small."]}, "run_times": {"this_property": ["r²SCAN single point with electric field gradients (6 atoms, 16×16×16 k-mesh): 75 s on 4 vCPUs (Intel Xeon).", "r²SCAN single point with electric field gradients on a coarser k-mesh as a check (6 atoms, 13×13×13 k-mesh): 36 s on 4 vCPUs (Intel Xeon).", "r²SCAN single point (6 atoms, 1,024 k-points): 83 s on 4 vCPUs (Intel Xeon).", "Together these used 13 vCPU-minutes."]}}